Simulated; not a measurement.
{"material": "amorphous SiO₂/largely crystalline HfO₂ with an oxide layer of Po, at 10.9×10¹⁴ cations/cm²", "family": "thinner and thicker dipole layers between amorphous silica and largely crystalline hafnia", "design": {"dopant": "Po", "codopant": null, "share": 50, "cations": 12}, "added_cations_1e14_per_cm2": {"Po": 10.88}, "method": "Learned potentials made this structure. NEP89 quenched the two films, and PET-MAD relaxed them, and then, with every mass set to 25 u, melted the middle of the stack at 5000 K, held it at 3200 K for 4.5 ps, cooled it to 1400 K in 9 ps and then to 100 K, and relaxed it. r²SCAN at 500 eV (PAW, Γ point, dipole correction) then relaxed it for up to 12 steps, towards 0.12 eV/Å. Atoms tagged 0 stayed where the potentials put them, and those tagged 2 moved as one body. The undoped stacks' and crystalline oxides' values were calculated beforehand in the DFT code, with the same PAW files. A threshold shift is the vacuum step of a blank, which is the same stack with a layer of HfO₂, less this stack's. The blank's layer has as many cations as this one. What HSE06 adds to the blank is taken from a blank with eight. No cell was tested for whether bonds still join the silica to the hafnia.", "check_against_measurements": "At this dose the method failed its check. With La, Al and Y, mean shifts from the blank were 0.37 V off, where predicting no shift gives 0.29, though the three came out in the measured order. From the stack with no layer, which wasn't the check's zero, they were 0.20 V off. The measured values were interpolated or scaled from other doses, and the other elements and quantities are unchecked at this one. No measured shift was compared for Po.", "limits": "There is no silicon channel, gate metal or fixed charge, and the layer was put at the interface by hand. The potentials have no explicit long-range electrostatics. PET-MAD's energies favour large dipoles more than r²SCAN's do, so it probably exaggerates differences between layers. The slab's free faces can set its gap. The melt's height is fixed by an assumed volume for each oxide, which the added thickness mostly repeats.", "note": "This is one small glass. Its step scatters from glass to glass by 0.6 to 1.2 V, depending on the layer, so only the mean of many is a prediction. A state's shares are as the DFT code divides it among the atoms, and another division would give other shares.", "zero_of_the_shifts": "The blank only adds HfO₂ to HfO₂, which should shift nothing, yet its vacuum step lies 0.41 ± 0.05 V from that of the stack with no layer, for an unknown cause. So the zero of these shifts is unsure by about that much, and those from the blank were mostly more negative than the measured ones.", "threshold_shift_of_all_cells_V": {"mean": -0.994, "standard_error": 0.062, "cells": 125, "mean_from_the_stack_with_no_layer": -0.578}, "r2SCAN": {"vacuum_step_hafnia_less_silica_eV": -1.48, "slab_gap_eV": 2.859, "highest_filled_state_shares": {"O": 0.86, "Si": 0.02, "Hf": 0.01, "Po": 0.11}, "lowest_empty_state_shares": {"O": 0.48, "Si": 0.0, "Hf": 0.05, "Po": 0.47}, "threshold_shift_V": -0.276, "largest_force_left_eV_per_angstrom": 0.69, "dopants": {"Po": {"effective_coordination_number": 4.07, "oxygen_bond_angstrom": 2.125, "share_of_its_oxygens_on_Si": 0.35, "share_of_its_oxygens_on_Hf": 0.55}}, "Si_O_Si_bridges": 40, "oxygens_on_one_Si": 17, "O_O_bonds": 0}, "structure_from_the_learned_potentials": {"cell_angstrom": [10.5, 10.5, 31.0], "elements": "O Si O Si O O O O O O Si O Si O O O O Si O Si O O O Si O O Si O O O O Si Si Si O O Si O Si O O O O O O O Si Si Si O Si O Si Si O Si O O O O Si O Si Si O O O O O O Si O O Hf O O Hf Hf Hf Hf O Hf O O Hf O Hf Hf Hf Hf O Hf O O O Hf O O Hf Hf O O O O O O O O O O O Hf Hf O O O O O Hf O Hf Hf O Hf Hf O O O Hf O O O O O O O Hf O O O O O O O O O Po Po O O O Po Po O Po Po O Po O O O O O Po Po O Po O Po O O O O O O Po O O O O", "tags": "011100111010010010100100011001100000111000110001110100000111101111111011211212222112122221111221122112222122121211212221211211122221121111121211111111111111111111111111111111111111", "positions_angstrom": [[3.092, 1.121, 7.522], [9.937, 9.389, 10.944], [5.444, 5.895, 9.526], [7.153, 0.004, 10.555], [2.183, 6.984, 5.73], [3.866, 6.94, 7.771], [1.61, 2.127, 9.589], [9.904, 8.503, 9.547], [3.188, 0.28, 12.262], [9.058, 6.115, 8.44], [3.28, 0.583, 13.895], [5.565, 9.463, 7.363], [1.804, 0.98, 8.487], [0.315, 6.207, 10.478], [3.583, 2.873, 5.708], [0.832, 9.074, 6.369], [9.689, 2.524, 10.232], [8.568, 6.41, 6.929], [2.221, 10.119, 9.331], [7.041, 9.083, 7.925], [3.903, 4.361, 8.004], [3.591, 9.729, 20.006], [1.005, 6.893, 8.042], [4.42, 4.039, 6.49], [9.868, 6.897, 6.04], [3.262, 9.637, 14.628], [6.535, 8.362, 17.228], [9.535, 0.22, 5.361], [8.294, 2.97, 7.99], [1.082, 2.611, 12.091], [4.441, 7.994, 11.543], [8.001, 0.454, 5.894], [0.483, 0.132, 6.096], [3.167, 1.306, 5.916], [6.786, 10.088, 5.156], [8.024, 4.979, 6.306], [5.716, 5.074, 13.603], [4.594, 5.562, 12.52], [7.594, 5.239, 11.608], [7.524, 7.674, 7.171], [7.779, 2.079, 5.715], [0.487, 0.898, 7.542], [6.912, 9.255, 9.509], [6.621, 6.512, 11.446], [7.997, 10.326, 7.423], [5.934, 3.531, 6.697], [3.774, 6.914, 6.126], [8.254, 2.829, 9.621], [1.418, 6.452, 14.704], [6.945, 4.339, 12.821], [7.532, 3.424, 6.639], [2.972, 6.969, 14.728], [3.947, 5.738, 8.878], [5.308, 9.598, 5.766], [4.627, 8.132, 5.415], [0.841, 7.464, 6.518], [4.285, 0.281, 5.349], [7.363, 1.482, 9.921], [5.873, 0.072, 11.525], [0.288, 0.255, 11.012], [0.543, 1.877, 10.801], [4.343, 5.45, 5.662], [10.308, 6.939, 9.142], [4.903, 6.38, 11.066], [7.776, 4.199, 10.364], [0.97, 6.188, 13.122], [5.117, 4.174, 14.768], [3.278, 6.018, 10.321], [3.764, 2.986, 17.104], [1.712, 0.873, 5.284], [10.433, 6.631, 11.987], [8.984, 5.908, 12.231], [3.651, 3.102, 23.838], [3.367, 6.624, 21.704], [2.382, 4.909, 22.245], [8.852, 8.348, 25.792], [9.591, 6.807, 21.463], [10.149, 3.097, 25.42], [2.237, 8.35, 24.32], [4.901, 3.098, 25.422], [6.372, 10.098, 24.03], [6.177, 3.089, 21.647], [9.225, 1.404, 17.512], [8.901, 6.597, 23.834], [8.26, 10.084, 21.676], [8.851, 1.35, 25.792], [10.148, 6.597, 25.42], [10.15, 10.097, 25.421], [7.486, 1.348, 24.317], [5.42, 2.537, 15.842], [2.408, 8.445, 22.171], [2.897, 3.067, 21.588], [3.517, 3.672, 19.763], [8.901, 10.097, 23.835], [3.603, 8.351, 25.796], [3.799, 8.554, 18.346], [6.498, 3.008, 19.76], [3.602, 4.854, 25.796], [2.236, 4.851, 24.321], [8.757, 3.367, 15.942], [5.499, 1.071, 17.366], [0.793, 4.848, 25.842], [3.602, 1.351, 25.795], [8.852, 4.849, 25.793], [1.124, 6.6, 24.031], [7.375, 4.766, 22.185], [8.902, 3.098, 23.834], [6.045, 8.347, 25.84], [4.624, 1.815, 21.643], [6.374, 3.097, 24.032], [10.178, 5.026, 22.013], [4.9, 10.097, 25.421], [9.744, 3.13, 21.779], [7.326, 1.859, 15.283], [6.044, 1.348, 25.843], [7.722, 8.041, 22.086], [1.123, 3.098, 24.033], [1.123, 10.1, 24.032], [7.487, 4.848, 24.317], [5.811, 8.333, 18.673], [2.236, 1.349, 24.321], [6.418, 6.412, 21.154], [7.597, 1.651, 22.204], [7.486, 8.348, 24.317], [4.529, 9.958, 21.729], [7.47, 9.689, 17.151], [8.764, 10.053, 19.768], [3.651, 10.099, 23.837], [4.9, 6.597, 25.42], [6.372, 6.597, 24.03], [3.652, 6.601, 23.836], [0.328, 2.751, 16.324], [2.383, 7.4, 17.505], [0.794, 8.348, 25.844], [7.577, 7.166, 16.784], [6.312, 10.198, 21.058], [7.553, 4.472, 18.834], [1.498, 1.376, 18.386], [8.978, 3.352, 19.978], [0.794, 1.347, 25.844], [9.3, 4.52, 17.645], [6.044, 4.847, 25.842], [4.927, 5.086, 21.703], [10.022, 0.942, 21.759], [9.514, 10.153, 15.12], [3.494, 6.747, 19.697], [8.01, 0.34, 14.016], [1.072, 3.154, 14.139], [5.016, 7.877, 21.734], [6.884, 9.21, 14.443], [3.171, 10.205, 17.399], [4.587, 8.135, 14.321], [7.557, 0.676, 18.532], [5.933, 5.621, 19.27], [8.325, 7.067, 14.844], [3.729, 1.378, 18.448], [1.593, 5.012, 18.378], [0.374, 3.306, 18.542], [6.324, 6.44, 14.358], [1.874, 1.214, 14.464], [10.094, 8.837, 21.899], [1.409, 5.028, 15.431], [9.6, 2.673, 14.143], [0.995, 10.128, 21.132], [3.707, 5.105, 18.341], [8.649, 5.125, 15.078], [0.494, 0.311, 16.653], [2.298, 1.062, 22.184], [4.001, 9.834, 10.653], [0.248, 9.224, 17.948], [1.044, 2.942, 20.83], [0.272, 7.401, 15.412], [5.07, 8.228, 16.401], [8.453, 9.956, 11.37], [6.95, 3.614, 17.056], [0.409, 7.141, 17.899], [0.432, 7.204, 19.985], [4.538, 1.448, 14.392], [8.232, 6.202, 20.106], [10.321, 8.273, 12.071]]}, "structure_after_r2SCAN": {"cell_angstrom": [10.5, 10.5, 31.0], "elements": "O Si O Si O O O O O O Si O Si O O O O Si O Si O O O Si O O Si O O O O Si Si Si O O Si O Si O O O O O O O Si Si Si O Si O Si Si O Si O O O O Si O Si Si O O O O O O Si O O Hf O O Hf Hf Hf Hf O Hf O O Hf O Hf Hf Hf Hf O Hf O O O Hf O O Hf Hf O O O O O O O O O O O Hf Hf O O O O O Hf O Hf Hf O Hf Hf O O O Hf O O O O O O O Hf O O O O O O O O O Po Po O O O Po Po O Po Po O Po O O O O O Po Po O Po O Po O O O O O O Po O O O O", "tags": "011100111010010010100100011001100000111000110001110100000111101111111011211212222112122221111221122112222122121211212221211211122221121111121211111111111111111111111111111111111111", "positions_angstrom": [[3.092, 1.121, 7.522], [9.649, 9.323, 10.934], [5.406, 5.854, 9.619], [6.873, -0.013, 10.454], [2.183, 6.984, 5.73], [3.866, 6.94, 7.771], [1.47, 2.034, 9.657], [9.8, 8.49, 9.519], [2.808, -0.421, 12.214], [9.058, 6.115, 8.44], [2.726, -0.513, 13.87], [5.565, 9.463, 7.363], [1.804, 0.98, 8.487], [0.182, 6.234, 10.512], [3.583, 2.873, 5.708], [0.832, 9.074, 6.369], [9.469, 2.193, 10.236], [8.568, 6.41, 6.929], [2.31, 10.121, 9.316], [7.041, 9.083, 7.925], [3.903, 4.361, 8.004], [2.928, 8.856, 19.816], [1.005, 6.893, 8.042], [4.42, 4.039, 6.49], [9.868, 6.897, 6.04], [2.755, 8.445, 14.326], [6.044, 7.22, 17.5], [9.535, 0.22, 5.361], [8.294, 2.97, 7.99], [0.791, 2.439, 12.144], [4.365, 7.534, 11.931], [8.001, 0.454, 5.894], [0.483, 0.132, 6.096], [3.167, 1.306, 5.916], [6.786, 10.088, 5.156], [8.024, 4.979, 6.306], [5.486, 4.182, 13.456], [4.427, 4.912, 12.423], [7.487, 4.908, 11.652], [7.524, 7.674, 7.171], [7.779, 2.079, 5.715], [0.487, 0.898, 7.542], [6.842, 9.16, 9.493], [6.474, 6.149, 11.702], [7.997, 10.326, 7.423], [5.934, 3.531, 6.697], [3.774, 6.914, 6.126], [8.115, 2.696, 9.575], [0.968, 5.728, 14.631], [6.842, 3.777, 12.649], [7.532, 3.424, 6.639], [2.584, 5.86, 14.999], [3.947, 5.738, 8.878], [5.308, 9.598, 5.766], [4.627, 8.132, 5.415], [0.841, 7.464, 6.518], [4.285, 0.281, 5.349], [7.036, 1.466, 9.809], [5.466, -0.086, 11.258], [0.192, 0.045, 11.034], [0.371, 1.673, 10.812], [4.343, 5.45, 5.662], [10.279, 6.943, 9.133], [4.8, 6.06, 11.195], [7.726, 4.103, 10.275], [0.792, 6.262, 13.085], [4.875, 2.98, 14.301], [3.197, 5.941, 10.298], [3.307, 2.048, 16.888], [1.712, 0.873, 5.284], [10.152, 6.538, 12.007], [8.863, 5.569, 12.312], [2.802, 2.157, 23.647], [2.548, 5.692, 21.528], [1.614, 3.965, 22.05], [8.003, 7.403, 25.601], [8.745, 5.779, 21.399], [9.3, 2.152, 25.23], [1.388, 7.404, 24.129], [4.052, 2.152, 25.231], [5.523, 9.152, 23.839], [5.472, 2.19, 21.432], [8.714, 0.441, 17.359], [8.052, 5.652, 23.644], [7.488, 9.123, 21.531], [8.002, 0.405, 25.601], [9.299, 5.652, 25.229], [9.301, 9.151, 25.23], [6.636, 0.402, 24.126], [4.992, 1.529, 15.693], [1.574, 7.537, 21.986], [2.145, 2.113, 21.428], [2.716, 2.702, 19.528], [8.052, 9.151, 23.644], [2.754, 7.405, 25.605], [3.241, 7.625, 18.236], [5.767, 2.041, 19.543], [2.753, 3.909, 25.606], [1.387, 3.906, 24.13], [8.366, 2.333, 15.834], [5.036, 0.081, 17.266], [-0.056, 3.903, 25.652], [2.753, 0.406, 25.604], [8.003, 3.904, 25.602], [0.274, 5.654, 23.841], [6.55, 3.868, 21.961], [8.053, 2.153, 23.643], [5.196, 7.402, 25.65], [3.885, 0.935, 21.451], [5.525, 2.152, 23.841], [9.363, 4.009, 21.919], [4.051, 9.152, 25.231], [8.97, 2.097, 21.641], [6.905, 0.797, 15.141], [5.195, 0.402, 25.652], [6.884, 7.075, 21.864], [0.274, 2.153, 23.842], [0.274, 9.154, 23.841], [6.638, 3.902, 24.126], [5.32, 7.124, 18.96], [1.386, 0.404, 24.13], [5.539, 5.665, 20.732], [6.83, 0.724, 22.006], [6.636, 7.403, 24.126], [3.77, 9.089, 21.587], [6.91, 8.574, 17.342], [8.169, 9.209, 19.702], [2.802, 9.154, 23.646], [4.05, 5.652, 25.23], [5.523, 5.652, 23.839], [2.803, 5.655, 23.646], [-0.09, 1.917, 16.367], [1.73, 6.614, 17.53], [-0.055, 7.403, 25.654], [7.082, 6.038, 16.997], [5.557, 9.296, 20.871], [6.959, 3.48, 18.665], [0.98, 0.445, 18.326], [8.272, 2.276, 19.804], [-0.055, 0.402, 25.654], [8.748, 3.545, 17.582], [5.195, 3.901, 25.652], [4.151, 4.291, 21.404], [9.301, -0.036, 21.737], [8.952, 9.012, 15.269], [2.966, 5.806, 19.534], [7.567, -0.826, 14.044], [0.794, 2.156, 14.205], [4.176, 7.026, 21.612], [6.348, 8.184, 14.495], [2.639, 9.279, 17.202], [4.16, 7.039, 14.339], [7.034, -0.194, 18.397], [5.182, 4.504, 18.895], [7.86, 6.04, 15.039], [3.212, 0.459, 18.279], [0.958, 4.168, 18.088], [-0.153, 2.421, 18.46], [5.899, 5.365, 14.552], [1.259, -0.034, 14.354], [9.287, 7.827, 21.757], [0.595, 4.164, 14.789], [9.319, 1.666, 14.117], [0.208, 9.124, 21.018], [3.154, 4.15, 18.195], [8.255, 4.127, 15.023], [0.04, -0.713, 16.693], [1.579, 0.078, 21.992], [3.752, 9.29, 10.668], [-0.304, 8.336, 18.065], [0.295, 1.974, 20.757], [-0.174, 6.492, 15.537], [4.617, 7.192, 16.618], [8.22, 10.073, 11.286], [6.476, 2.587, 16.87], [-0.202, 6.203, 17.971], [-0.177, 6.071, 20.044], [3.949, 0.308, 14.504], [7.471, 5.248, 19.898], [9.751, 8.147, 12.074]]}, "run_times": ["melt and quench of 2 cells with the learned potential PET-MAD, 64 runs (180 atoms): 2,282 to 5,614 s each on 4 vCPUs (AMD EPYC, Intel Xeon).", "r²SCAN relaxation, 125 runs (180 atoms): 620 to 2,383 s each on 16 vCPUs (AMD EPYC, Intel Xeon).", "HSE06 single point, 4 runs (180 atoms): 995 to 1,113 s each on 16 vCPUs (AMD EPYC)."]}